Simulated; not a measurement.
{"title": "Selective deposition: RuO₄ [ruthenium tetroxide] on a layer of the inhibitor SiMe₂(NMe₂)₂ [bis(dimethylamino)dimethylsilane] on bare TiN(100)", "layer": {"each_molecule_binds_by": "SiMe₂(NMe₂)₂ → SiC₄H₁₂N* + C₂H₆N*", "molecules_in_the_full_cell": 2, "molecules_per_nm2": 1.1, "note": "The layer is taken as given here, whether or not it would form and last at a process's temperature."}, "notation": "A star marks what is bound to the surface, and an inhibitor's group is written as its formula in square brackets.", "series": [{"series": "Selective deposition: RuO₄ [ruthenium tetroxide] on a layer of SiMe₂(NMe₂)₂ [bis(dimethylamino)dimethylsilane] on each surface", "what_changes": "the surface"}, {"series": "Selective deposition: each precursor on a layer of SiMe₂(NMe₂)₂ [bis(dimethylamino)dimethylsilane] on bare TiN(100)", "what_changes": "the precursor"}, {"series": "Selective deposition: RuO₄ [ruthenium tetroxide] on a layer of each inhibitor on bare TiN(100)", "what_changes": "the inhibitor"}], "method": {"slab": "The slab was cut from the bulk crystal, with 4 atomic layers. The lowest 2 are held at the bulk's places. Its pattern was then repeated in a wider cell. Learned potentials proposed the layer's packing. For this record DFT relaxed all but the 80 held atoms of the slab's 214 (Ti₈₀Si₂C₁₂H₃₆N₈₄), in a periodic cell of 13.36 by 13.36 Å at 90° (1.78 nm²) that is 25 Å high. Those atoms and that height are the full layer's.", "dft": "Plane-wave PAW DFT, with a cutoff of 540 eV (around which the plane waves fade out), a 2×2 mesh of k-points shifted from Γ by 0.5 and 0.5 of a step, Gaussian smearing of 0.2 eV and a dipole correction. Each gas is one molecule in a box, at the same cutoff. Structures were converged on r²SCAN+rVV10's own forces, to 0.05 eV/Å, or at worst 0.1, unless a doubt says otherwise, by our optimiser, in which a learned potential only chooses the next point. Each energy is then a single point with a search for lower electronic states, magnetic ones included. The values in optB88-vdW and rev-vdW-DF2 are such single points on r²SCAN+rVV10's structures, and not those methods' own minima or saddles.", "search": "The structures were proposed by the potential PET-MAD (PET-MAD-S 1.6, learned from r²SCAN without spin), with D3(BJ) added. For binding, the whole precursor was dropped on the layer from up to 28 starts, and the lowest were briefly annealed with the layer. A reaction's own start counts as bound too, unless the potential's way in to it has a hump that would hinder it. A lower start behind such a hump is noted, or listed as a reaction if it binds by over 1.8 eV. Each search's energies count from the lowest, in DFT, of a few forms of the layer alone, among them any lower one that it had itself made. These reactions were searched, unless a note says otherwise: the sort that is fastest on the clean face and up to two others, at the roomiest places that the layer leaves, and the likeliest of a few sorts of attack on the inhibitor. For each, the precursor was lowered into the layer from up to 28 starts, held with its bonds half made, and annealed. The lowest structures were climbed to saddles, or scanned along those bonds. Where the top was low, the precursor was also drawn back out by stages, to look for a higher point on its way in. DFT then converged the best path's top and its products, but didn't follow the path between them. A saddle has a negative curvature in DFT along the reacting bonds, and may have soft unstable motions besides. Where none was reached, the top is a structure that springs held, without the springs' energy, which can lie above or below the true saddle. Where the way in has a top too, the values are for the one whose free energy at 500 K is estimated to be higher, and each rate takes whichever is higher by its own method and temperature. A second learned potential also annealed some of the best structures, and its structure is used where DFT found that clearly lower. A lower pose or path, or another reaction altogether, may exist.", "warnings": "The optimiser's points go through the program's interface for dynamics, which can warn of a trajectory's energy whenever the search jumps to an unrelated structure. A real change of electronic state at a given structure shows against its single point, and is then listed as a doubt.", "states": "All of these are r²SCAN+rVV10's, unless a key names another method. An atom's number is its place in the cell, and a bonded neighbour is any atom within about 1.3 times the sum of the covalent radii, which at a saddle can be a mere contact. Energies count from the surface before the step, with any arriving gas far away. Atoms' moments are Hirshfeld's. The dipole is the whole cell's, and is positive where its positive end is on top. The room above a site is the mean distance to the inhibitors' nearest heavy atom from points 1.5, 3 and 4.5 Å above it, each counted up to 6 Å. Positions are those of the precursor and the atoms that hold it, with the vacuum along +z.", "rates": "Rates are by transition-state theory, from each named method's energies on r²SCAN+rVV10's structures, with a value for each temperature. The spread is the range of the methods' logarithms. rev-vdW-DF2 and optB88-vdW are close kin, so their agreement shows little. Gases are ideal, with their translation, rigid rotation, symmetry number and spin. Vibrations from the clean face are r²SCAN+rVV10's harmonic ones for the same sort of state without the inhibitor, so they leave out any entropy that crowding takes. Estimated vibrations come from a rule of ours, which turns a gas's rigid motions into soft vibrations and is fitted to calculated ones, so their prefactors are only typical ones. On 919 calculated states, most of them outside that fit, it misses the free energy's thermal part by 12% on average (about 13-fold in a rate at 280 °C), and by far more with bulky ligands, so it's shifted to match a like calculated state where there is one. Every site is taken to cover 0.2 nm², to match the calculated one, to ignore its neighbours and to trap each molecule that strikes it while it's empty. Desorption follows from that by detailed balance. “At once” marks a constant over kT/h, about 10¹³ s⁻¹, where this theory fails and no spread is given. A reaction's rate is how fast an unreacted site is converted for good, if that were its only reaction. A product can fall back until its by-product leaves, or until a further step uses it up, which is assumed to take a second. Only the time that a site spends unreacted is counted, so a rate can exceed that step's. The rate includes the wait for a molecule, so it can't exceed the collisions, and methods that all reach that limit may still differ on the barrier. Tunnelling, other conformers and a weakly bound molecule's free gliding are left out, so the spread isn't the whole error. These are single steps on an ideal face, and not rates of growth."}, "known_errors": ["This method's transition states missed our check against measurements: r²SCAN+rVV10 put 18 of 19, mostly of small molecules on silicon and metals, lower against the gas than experiments do, and was off by 0.38 eV on average (76% of their mean size, or 3.7 decades in a rate at 250 °C), and rev-vdW-DF2 by 0.30 eV (59%). A second check judged r²SCAN+rVV10's mean errors by pass marks that we fixed beforehand. Its measurements are mostly of small molecules, and its desorptions mostly of weakly bound ones, near 200 K. The 55 free-energy barriers to desorption from metals were 22% off, mostly too high, which passes, but is no better than guessing one value for all (rev-vdW-DF2 was 30% off, mostly too low, and misses). Without Au and Ag r²SCAN+rVV10's error is 32%, which would miss. The 31 on bare oxides and graphite were 18% off, which passes (rev-vdW-DF2 was 29% off, and misses). The 20 prefactors of desorption were 1.5 decades off, mostly too high, which only just passes, but is no better than guessing one value for all. The 16 free-energy barriers to a first reaction on metals were 26% off, mostly too low, which misses (rev-vdW-DF2 was 26% off, mostly too low, and misses). The 14 free-energy barriers to a layer's decomposition on metals were 51% off, mostly too high, which misses, and is no better than guessing one value for all (rev-vdW-DF2 was 50% off, and misses). The worst was four times too high, in a perfect layer that left its fragments no free site, and 3 more layers gave no value. The 10 chances that a precursor reacts at a collision were 4.2 decades off, too high in 8, which misses, and is no better than guessing one value for all (rev-vdW-DF2 was 4.0 decades off, too high in 8, and misses). About half of those references are our estimates from the dose that saturates a face, whereas the calculation is for its best site. The 12 chances that H₂ or CH₄ reacts at a collision with a metal were 1.6 decades off, too high in 12, which passes (rev-vdW-DF2 was 1.0 decades off, too high in 10, and passes). The 43 full layers' densities were 27% off, which misses. On metals the outcome was right for 42 of 43 molecules that react on heating, and 18 of 27 that leave whole, which misses. Another 5 of its slowest cases hadn't ended. No rate was checked for a precursor of Mo, Ru or Hf, on a native oxide, or for any precursor on a layer.", "The layer is one packing in a small periodic cell, on an ideal slab, and a missing molecule repeats in every cell. A real layer has a range of gaps, and boundaries and dirt, and can spread aside to make room. A co-reactant can also change it, as by hydrolysing a silane's remaining ligands. So these numbers don't say whether a real film grows. No barrier in a layer has been checked against a measurement.", "Forty cases on layers were searched again, from another seed and with twice the effort. In r²SCAN+rVV10, 76 bound states moved by 0.06 eV on average (5% of the binding), and three were lower by 0.2 to 0.9 eV. 126 reactions' tops moved by 0.15 eV (13% of their mean distance from the gas's level): 12 were lower by 0.2 to 1.3 eV, and 14 higher by 0.2 to 1.0. So the fastest rate at 250 °C moved over a hundredfold on 17 of 75 faces. Both searches share their potentials and their rules for sites, and can miss the same path.", "Outside the rates, energies are electronic ones, extrapolated to no smearing, with no zero-point, thermal or entropy terms and no spin–orbit coupling. They hold for this slab and coverage, and the slab's size wasn't varied for this case.", "These are calculated steps on ideal slabs, and no forecast of whether or where a film grows, even where the methods agree. A rule that we built on such steps called 22 of 50 published cases of selective deposition rightly (44%), where always saying “no selectivity” gets 25."], "on_the_full_layer": {"the_layer_alone": {"room_above_the_roomiest_site_Å": 3.4, "work_function_eV": 2.37, "dipole_e_Å": 0.15}, "binding": {"notes_on_the_results": {"doubts": ["No sound bound state of the whole precursor was found, but a pose reacted as DFT relaxed it."]}}, "reactions": [{"sort": "scission of its Ru–O bond", "equation": "RuO₄ → RuO₃* + O*", "outcome": "Its products didn't keep their bonds as DFT relaxed them."}, {"sort": "the reaction of a pose as DFT relaxed it", "equation": "RuO₄ → its products* (Ru–O parted)", "outcome": "A pose that the learned potential had reached from the gas, with springs keeping the precursor whole, reacted as DFT relaxed it. No barrier before that pose was searched for.", "values": [{"quantity": "reaction energy with all the products on the surface, from the layer and the gas apart", "eV": {"r²SCAN+rVV10": -8.97, "optB88-vdW": -7.77, "rev-vdW-DF2": -7.38}, "agreement": "The slab's 3 methods with dispersion agree on the sign, and span 1.59 eV, or 18% of r²SCAN+rVV10's value."}], "states": [{"state": "the products on the surface", "energy_eV": -8.97, "height_of_its_Ru_above_the_undisturbed_layer's_highest_heavy_atom_Å": -1.1, "bonded_neighbours_Å": {"Ru215": "N147 2.00, O218 2.02, O216 2.04, O217 2.05, O219 2.14"}, "bader_charges_e": {"Ru215": 1.21}, "work_function_eV": 3.05, "dipole_e_Å": -0.53}], "positions_Å": {"the products on the surface": "Ti128 0.06 6.61 12.46; Ti129 2.67 8.10 12.65; Ti134 1.32 3.96 12.66; Ti135 4.04 5.36 12.62; N147 2.03 6.01 12.29; Si188 -1.93 7.29 14.31; Ru215 1.73 5.97 14.27; O216 1.24 3.99 14.43; O217 2.39 7.90 14.37; O218 3.68 5.42 14.34; O219 -0.31 6.59 14.31"}}], "not_searched": ["No further reaction was searched, since in the learned potential the precursor reacts freely with the face itself."], "rates": {"celsius": [150, 250, 350], "gas_pressure_Pa": 10, "log10_collisions_with_a_site_per_second": [4.3, 4.3, 4.2], "reactions": [{"equation": "RuO₄ → its products* (Ru–O parted)", "note": "No barrier was found on the path to its product, so its rate is an upper limit.", "vibrations": "estimated", "log10_chance_that_a_colliding_molecule_reacts_before_it_leaves": {"r²SCAN+rVV10": [0.0, 0.0, 0.0], "rev-vdW-DF2": [0.0, 0.0, 0.0], "optB88-vdW": [0.0, 0.0, 0.0], "spread": [0.0, 0.0, 0.0]}, "log10_rate_per_site_per_second": {"r²SCAN+rVV10": [4.3, 4.3, 4.2], "rev-vdW-DF2": [4.3, 4.3, 4.2], "optB88-vdW": [4.3, 4.3, 4.2], "spread": [0.0, 0.0, 0.0]}}]}}, "on_the_layer_with_one_molecule_missing": {"doubts": ["Some of these results are doubtful; see the notes after them."], "the_layer_alone": {"room_above_the_roomiest_site_Å": 6.0, "work_function_eV": 2.56, "dipole_e_Å": -0.02}, "binding": {"notes_on_the_results": {"doubts": ["No sound bound state of the whole precursor was found, but a pose reacted as DFT relaxed it."]}}, "reactions": [{"sort": "scission of its Ru–O bond", "equation": "RuO₄ → RuO₃* + O*"}, {"sort": "the reaction of a pose as DFT relaxed it", "equation": "RuO₄ → its products* (Ru–O parted)", "outcome": "A pose that the learned potential had reached from the gas, with springs keeping the precursor whole, reacted as DFT relaxed it. No barrier before that pose was searched for.", "doubts": ["Some of these results are doubtful; see the notes after them."], "values": [{"quantity": "reaction energy with all the products on the surface, from the layer and the gas apart", "eV": {"r²SCAN+rVV10": -9.1, "optB88-vdW": -8.09, "rev-vdW-DF2": -7.62}, "agreement": "The slab's 3 methods with dispersion agree on the sign, and span 1.48 eV, or 16% of r²SCAN+rVV10's value."}], "notes": ["optB88-vdW's values are less sure, since the program warned of the products on the surface and the layer alone (density in vacuum).", "rev-vdW-DF2's values are less sure, since the program warned of the products on the surface and the layer alone (density in vacuum)."], "states": [{"state": "the products on the surface", "energy_eV": -9.1, "height_of_its_Ru_above_the_undisturbed_layer's_highest_heavy_atom_Å": -1.0, "bonded_neighbours_Å": {"Ru188": "N156 1.99, O190 2.04, O192 2.04, O189 2.06, O191 2.07"}, "bader_charges_e": {"Ru188": 1.25}, "work_function_eV": 3.42, "dipole_e_Å": -0.9}], "notes_on_the_results": {"doubts": ["The program warned of the electronic state or energy of the products on the surface (density in vacuum)."]}}], "not_searched": ["No further reaction was searched, since in the learned potential the precursor reacts freely with the face itself."], "rates": {"celsius": [150, 250, 350], "gas_pressure_Pa": 10, "log10_collisions_with_a_site_per_second": [4.3, 4.3, 4.2], "reactions": [{"equation": "RuO₄ → RuO₃* + O*"}, {"equation": "RuO₄ → its products* (Ru–O parted)", "note": "No barrier was found on the path to its product, so its rate is an upper limit.", "vibrations": "estimated", "log10_rate_per_site_per_second_if_it_were_the_only_reaction": {"r²SCAN+rVV10": [4.3, 4.3, 4.2], "rev-vdW-DF2": [4.3, 4.3, 4.2], "optB88-vdW": [4.3, 4.3, 4.2], "spread": [0.0, 0.0, 0.0]}}]}, "notes_on_the_results": {"doubts": ["The program warned of the electronic state or energy of the layer alone (density in vacuum)."]}}, "run_times": ["annealing of the layer with the learned potential PET-MAD and D3(BJ), 2 runs (187 to 214 atoms): 506 to 671 s each on 16 vCPUs (AMD EPYC).", "search for the precursor's poses on the layer with the learned potential PET-MAD and D3(BJ), 2 runs (192 to 219 atoms): 795 to 1,210 s each on 16 vCPUs (AMD EPYC).", "search for the precursor's reaction in the layer with the learned potential PET-MAD and D3(BJ), 2 runs (192 to 219 atoms): 1,387 to 3,136 s each on 16 vCPUs (AMD EPYC).", "r²SCAN+rVV10 relaxation of a molecule in the DFT code, with the learned potential PET-MAD choosing the steps (5 atoms): 27 s on 8 vCPUs (AMD EPYC).", "r²SCAN+rVV10 single point of a molecule in the DFT code, with a search for lower electronic states (5 atoms): 35 s on 8 vCPUs (AMD EPYC).", "r²SCAN+rVV10 relaxation, with the learned potential PET-MAD choosing the steps, 10 runs (187 to 219 atoms): 135 to 1,030 s each on 16 vCPUs (AMD EPYC, Intel Xeon).", "r²SCAN+rVV10 single point, with a search for lower electronic states, 6 runs (187 to 219 atoms): 982 to 1,666 s each on 16 vCPUs (AMD EPYC).", "rev-vdW-DF2 single point, with a search for lower electronic states, 5 runs (187 to 219 atoms): 326 to 1,200 s each on 16 vCPUs (AMD EPYC, Intel Xeon).", "optB88-vdW single point, with a search for lower electronic states, 5 runs (187 to 219 atoms): 374 to 1,236 s each on 16 vCPUs (AMD EPYC, Intel Xeon).", "rev-vdW-DF2 single point of a molecule in the DFT code, with a search for lower electronic states (5 atoms): 14 s on 8 vCPUs (AMD EPYC).", "optB88-vdW single point of a molecule in the DFT code, with a search for lower electronic states (5 atoms): 13 s on 8 vCPUs (AMD EPYC).", "r²SCAN+rVV10 search for a saddle in the DFT code, with the learned potential PET-MAD choosing the steps (192 atoms): 2,569 s on 16 vCPUs (Intel Xeon).", "anneals by molecular dynamics, and relaxations with a learned potential, and not DFT (192 atoms): 164 s on one shared H100.", "r²SCAN+rVV10 search for a saddle in the DFT code, with the learned potential PET-MAD choosing the steps (192 atoms): 3,600 s on 32 vCPUs (AMD EPYC).", "r²SCAN+rVV10 single point, with a search for lower electronic states (192 atoms): 321 s on 32 vCPUs (AMD EPYC).", "rev-vdW-DF2 single point, with a search for lower electronic states (192 atoms): 708 s on 32 vCPUs (Intel Xeon).", "optB88-vdW single point, with a search for lower electronic states (192 atoms): 204 s on 32 vCPUs (AMD EPYC)."]}